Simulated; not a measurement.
{"formula": "K2Cu3As4O12", "space_group": "C2/m", "property": "electric field gradients and quadrupole couplings", "method": {"name": "r²SCAN+U (U = 3 eV on Cu)", "program": "dft", "known_error": "In our tests on 74 crystals, none a known magnet or with a U, 83 quadrupole couplings lay typically 10% from the measured ones, but small ones can be far off, and in four salts with nearly degenerate d orbitals Fe's Mössbauer splittings were mostly 1.6 to 3 times too large."}, "notes": ["The gradients are for atoms at rest. Vzz is the tensor's principal value of largest size. A coupling is the size of eQVzz/h, for the isotope's tabulated quadrupole moment Q (Stone, IAEA, INDC(NDS)-0833, 2021). A site's number counts its element's sites in the structure's order.", "The gradients are those of the magnetic state, whose order, uneven filling of the orbitals or slight distortion can give a site a gradient or an asymmetry that the structure's symmetry forbids. Where it makes a site's atoms differ, the largest is given. An NQR line leaves out the hyperfine field of that order, which would split it.", "The remaining notes are on the crystal's structure and ground state.", "In our tests on ten oxides and oxychlorides of divalent Cu, the gap in r²SCAN with a U missed measured ones by 0.4 eV on average, and was from 1.0 too narrow to 0.4 too wide.", "r²SCAN+U can choose the wrong magnetic order, or give one to a crystal that really has none."], "caution": "Some of these results are doubtful; see the notes after them.", "structure": {"cell": {"a": 10.358, "b": 5.39, "c": 11.274, "beta": 110.84}, "sites": [["K", "4i", 0.3609, 0, 0.5759], ["Cu", "2a", 0, 0, 0], ["Cu", "4i", 0.2349, 0, 0.2415], ["As", "4i", 0.0803, 0, 0.692], ["As", "4i", 0.3268, 0, 0.9561], ["O", "4i", 0.0909, 0, 0.3573], ["O", "4i", 0.1423, 0, 0.8589], ["O", "8j", 0.1218, 0.2457, 0.1164], ["O", "8j", 0.1441, 0.2548, 0.6457]], "relaxed_in": "r²SCAN+U (U = 3 eV on Cu)", "starting_structure": "a measured one from the Crystallography Open Database"}, "values": {"sites": {"K": {"Vzz_1e21_V_per_m2": 1.69, "asymmetry": 0.83, "isotope": "39K", "quadrupole_coupling_size_MHz": 2.46, "highest_NQR_line_MHz": 1.37}, "Cu1": {"Vzz_1e21_V_per_m2": -15.1, "asymmetry": 0.05, "Vzz_axis": "at 88° to its shortest bond (to O)", "isotope": "63Cu", "quadrupole_coupling_size_MHz": 80.4, "highest_NQR_line_MHz": 40.2}, "Cu2": {"Vzz_1e21_V_per_m2": -16.6, "asymmetry": 0.0, "Vzz_axis": "at 88° to its shortest bond (to O)", "isotope": "63Cu", "quadrupole_coupling_size_MHz": 88.5, "highest_NQR_line_MHz": 44.3}, "As1": {"Vzz_1e21_V_per_m2": 12.0, "asymmetry": 0.47, "isotope": "75As", "quadrupole_coupling_size_MHz": 90.1, "highest_NQR_line_MHz": 46.6}, "As2": {"Vzz_1e21_V_per_m2": -27.1, "asymmetry": 0.56, "isotope": "75As", "quadrupole_coupling_size_MHz": 204, "highest_NQR_line_MHz": 107}, "O1": {"Vzz_1e21_V_per_m2": 14.0, "asymmetry": 0.15, "isotope": "17O", "quadrupole_coupling_size_MHz": 8.69, "highest_NQR_line_MHz": 2.59}, "O2": {"Vzz_1e21_V_per_m2": 12.6, "asymmetry": 0.74, "isotope": "17O", "quadrupole_coupling_size_MHz": 7.82, "highest_NQR_line_MHz": 2.16}, "O3": {"Vzz_1e21_V_per_m2": 9.07, "asymmetry": 0.78, "isotope": "17O", "quadrupole_coupling_size_MHz": 5.61, "highest_NQR_line_MHz": 1.54}, "O4": {"Vzz_1e21_V_per_m2": 12.8, "asymmetry": 0.45, "isotope": "17O", "quadrupole_coupling_size_MHz": 7.94, "highest_NQR_line_MHz": 2.3}}}, "ground_state": {"method": "r²SCAN+U", "program": "dft", "energy_above_hull_meV_per_atom": 0, "magnetic_order": "antiferromagnetic"}, "notes_on_the_results": {"notes": ["By Löwdin's projections, Cu1's d orbitals hold 9.26 electrons, and dxy + dx²−y² − (dxz + dyz)/2 − dz² is −0.66, with z along the axis of Vzz; Cu2's d orbitals hold 9.25 electrons, and dxy + dx²−y² − (dxz + dyz)/2 − dz² is −0.67, with z along the axis of Vzz. These counts move charge from anions to cations, so they compare only between sites with like neighbours, and to about 0.03 electron. A positive imbalance makes Vzz more positive, but uneven p orbitals, which aren't counted, often outweigh it.", "Where the asymmetry is near 1, Vzz's sign and axis say little.", "The remaining notes are on the crystal's structure and ground state.", "The electrons with a U may settle in several states, and this is the lowest that a search found in this cell."]}, "run_times": {"this_property": ["r²SCAN+U single point with electric field gradients (42 atoms, 96 k-points, spin-polarised): 2.6 min on 16 vCPUs (AMD EPYC).", "r²SCAN+U single point (42 atoms, 96 k-points, spin-polarised): 3.4 min on 16 vCPUs (AMD EPYC).", "Together these used 95 vCPU-minutes."]}}